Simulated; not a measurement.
{"material": "amorphous SiO₂/largely crystalline HfO₂ with an oxide layer of 50% La and 50% U", "family": "dipole layers between amorphous silica and largely crystalline hafnia", "design": {"dopant": "U", "codopant": "La", "share": 50}, "added_cations_1e14_per_cm2": {"La": 3.63, "U": 3.63}, "method": "Learned potentials made this structure. NEP89 quenched the two films, and PET-MAD relaxed them, and then, with every mass set to 25 u, melted the middle of the stack at 5000 K, held it at 3200 K for 4.5 ps, cooled it to 1400 K in 9 ps and then to 100 K, and relaxed it. r²SCAN at 500 eV (PAW, Γ point, dipole correction) then relaxed it for up to 12 steps, towards 0.12 eV/Å. Atoms tagged 0 stayed where the potentials put them, and those tagged 2 moved as one body. The undoped stacks' and crystalline oxides' values were calculated beforehand in the DFT code, with the same PAW files. A threshold shift is the vacuum step of a blank, which is the same stack with a layer of HfO₂, less this stack's.", "check_against_measurements": "This method missed its check: for six elements, differences between mean shifts were 0.32 V off, where 0.25 was allowed and predicting no change gives 0.44. That supports a large change's direction, and not its size. The other quantities are unchecked. No measured shift was compared for U.", "limits": "There is no silicon channel, gate metal or fixed charge, and the layer was put at the interface by hand. The potentials have no explicit long-range electrostatics. PET-MAD's energies favour large dipoles more than r²SCAN's do, so it probably exaggerates differences between layers. The slab's free faces can set its gap. The melt's height is fixed by an assumed volume for each oxide, which the added thickness mostly repeats.", "note": "This is one small glass. Its step scatters from glass to glass by 0.6 to 1.2 V, depending on the layer, so only the mean of many is a prediction. A state's shares are as the DFT code divides it among the atoms, and another division would give other shares.", "zero_of_the_shifts": "The blank only adds HfO₂ to HfO₂, which should shift nothing, yet its vacuum step lies 0.26 ± 0.05 V from that of the stack with no layer, for an unknown cause. So the zero of these shifts is unsure by about that much, and those from the blank were mostly more negative than the measured ones.", "threshold_shift_of_all_cells_V": {"mean": -0.339, "standard_error": 0.064, "cells": 125, "mean_from_the_stack_with_no_layer": -0.081}, "r2SCAN": {"vacuum_step_hafnia_less_silica_eV": -1.167, "slab_gap_eV": 1.864, "highest_filled_state_shares": {"O": 0.95, "Si": 0.0, "Hf": 0.04, "U": 0.0, "La": 0.0}, "lowest_empty_state_shares": {"O": 0.09, "Si": 0.0, "Hf": 0.0, "U": 0.91, "La": 0.0}, "threshold_shift_V": -0.61, "largest_force_left_eV_per_angstrom": 0.094, "dopants": {"La": {"effective_coordination_number": 5.91, "oxygen_bond_angstrom": 2.497, "share_of_its_oxygens_on_Si": 0.47, "share_of_its_oxygens_on_Hf": 0.37}, "U": {"effective_coordination_number": 4.08, "oxygen_bond_angstrom": 1.991, "share_of_its_oxygens_on_Si": 0.21, "share_of_its_oxygens_on_Hf": 0.42}}, "Si_O_Si_bridges": 41, "oxygens_on_one_Si": 14, "O_O_bonds": 0}, "structure_from_the_learned_potentials": {"cell_angstrom": [10.5, 10.5, 31.0], "elements": "O O Si O Si Si Si O O O O Si O O O O O O O Si O Si O Si O Si Si O O Si O Si O O O O O Si O O Si O Si Si O O Si O O O O Si Si O O O Si O Si O O O O O O O O Si O Si Si O O O O O Hf O O Hf Hf Hf O O Hf O O O O O Hf O O Hf Hf Hf Hf O O O O O Hf O Hf O O O Hf O O O O O O O Hf Hf Hf Hf Hf O Hf Hf O O O O O O Hf O O Hf O O O Hf O O Hf O O O O U O O O La La U U La O O O O U O La O O O O O O O O O", "tags": "10101110010010010110101010010010010000111011101000000100111001110110001011212111111121122221121212111121122121122222111111212111111121111221111111111111111111111111111111", "positions_angstrom": [[3.799, 1.356, 10.253], [4.858, 1.587, 7.904], [4.905, 6.739, 9.773], [4.294, 5.002, 6.982], [9.13, 0.727, 14.05], [4.854, 1.737, 11.438], [1.957, 4.266, 14.069], [9.667, 4.363, 6.386], [8.791, 8.791, 8.53], [10.162, 3.462, 10.549], [9.619, 6.216, 8.05], [8.195, 3.984, 7.007], [4.105, 5.748, 10.787], [8.882, 0.385, 5.435], [7.023, 5.058, 6.651], [7.588, 3.523, 11.267], [2.601, 3.229, 6.17], [2.229, 8.306, 13.968], [6.311, 1.144, 11.08], [2.325, 1.642, 6.271], [1.011, 7.74, 16.656], [7.65, 1.052, 6.281], [7.258, 9.402, 11.892], [9.894, 7.629, 8.786], [2.246, 0.112, 15.599], [5.708, 5.776, 7.239], [1.197, 8.036, 6.51], [0.77, 5.747, 11.262], [0.794, 8.129, 8.108], [0.125, 5.529, 6.956], [6.436, 7.117, 13.094], [8.999, 10.402, 8.535], [2.305, 1.253, 7.874], [3.184, 4.865, 13.12], [0.942, 1.291, 5.528], [7.701, 0.554, 7.833], [5.988, 5.991, 8.826], [3.509, 1.893, 8.781], [1.883, 10.187, 11.767], [5.855, 7.753, 10.549], [3.623, 4.432, 11.598], [0.524, 9.231, 5.658], [6.069, 8.307, 12.046], [3.667, 10.095, 16.192], [0.645, 3.97, 13.09], [8.339, 3.732, 8.604], [0.803, 4.142, 11.465], [3.242, 3.494, 8.79], [4.696, 9.592, 7.347], [5.389, 7.23, 6.577], [7.774, 2.646, 6.228], [4.857, 0.524, 6.646], [4.173, 8.086, 7.254], [8.701, 5.624, 10.703], [3.883, 7.493, 8.748], [3.593, 0.827, 5.662], [8.64, 4.024, 10.193], [2.25, 2.824, 14.741], [9.875, 6.559, 11.414], [1.544, 5.079, 7.616], [6.196, 0.616, 5.747], [8.577, 1.04, 12.57], [4.853, 3.375, 11.621], [10.059, 7.772, 10.388], [0.556, 6.672, 5.889], [8.768, 0.359, 10.097], [2.289, 3.667, 11.076], [10.387, 0.167, 6.015], [2.803, 8.039, 6.394], [2.924, 4.26, 7.385], [7.725, 0.377, 11.364], [10.269, 0.291, 7.625], [5.094, 2.735, 22.368], [8.604, 0.949, 22.766], [6.173, 4.466, 23.741], [0.415, 3.358, 16.901], [1.898, 6.212, 24.718], [5.103, 6.212, 22.353], [4.73, 6.56, 18.495], [1.768, 6.348, 20.853], [4.336, 4.612, 18.944], [3.641, 8.3, 18.932], [2.312, 9.967, 18.625], [8.562, 8.025, 22.734], [9.584, 0.963, 24.496], [7.45, 2.303, 20.997], [3.236, 1.196, 20.99], [6.172, 0.965, 23.749], [8.37, 2.713, 24.843], [3.228, 7.964, 24.68], [7.061, 6.218, 23.123], [7.139, 5.061, 16.66], [3.365, 7.706, 20.889], [1.899, 9.709, 24.722], [4.14, 8.033, 22.824], [7.062, 2.714, 23.124], [1.88, 2.755, 20.945], [8.368, 6.208, 24.838], [7.634, 6.245, 21.155], [0.733, 4.486, 20.693], [9.412, 6.808, 12.925], [0.262, 0.686, 17.346], [9.585, 4.464, 24.483], [4.36, 0.805, 17.005], [7.055, 2.801, 19.048], [3.224, 0.961, 24.669], [0.147, 2.705, 23.78], [8.492, 1.19, 18.808], [7.062, 9.715, 23.126], [8.648, 4.379, 22.623], [2.543, 6.189, 22.794], [8.367, 9.709, 24.849], [0.146, 6.211, 23.782], [0.146, 9.709, 23.791], [6.171, 7.965, 23.75], [0.859, 4.458, 25.556], [4.198, 4.483, 22.869], [4.151, 0.884, 22.836], [10.467, 2.27, 18.516], [9.251, 5.021, 20.655], [3.742, 0.949, 19.012], [4.842, 9.816, 19.278], [9.584, 7.964, 24.492], [8.67, 7.967, 20.599], [3.226, 4.465, 24.668], [7.226, 8.125, 18.955], [2.761, 9.704, 22.93], [10.342, 6.804, 21.153], [6.756, 2.196, 17.085], [2.058, 2.398, 18.951], [0.503, 9.116, 18.161], [5.162, 9.716, 22.265], [0.858, 0.964, 25.565], [8.861, 0.702, 20.75], [4.448, 4.02, 16.948], [9.261, 8.903, 17.072], [0.114, 1.773, 20.602], [1.897, 2.71, 24.716], [0.857, 7.958, 25.563], [9.016, 3.693, 19.116], [0.821, 1.635, 15.569], [9.91, 9.468, 19.876], [3.311, 4.545, 20.739], [2.597, 2.854, 22.843], [4.581, 8.717, 12.54], [7.123, 6.537, 17.849], [9.705, 5.982, 16.11], [6.396, 4.725, 19.174], [3.739, 8.596, 16.837], [4.574, 7.267, 14.74], [7.359, 10.081, 16.977], [2.918, 10.001, 13.243], [5.717, 3.354, 15.679], [10.096, 8.26, 14.815], [2.283, 5.181, 18.125], [4.485, 9.795, 14.8], [7.599, 9.679, 21.118], [9.103, 6.361, 18.99], [0.745, 5.658, 17.094], [6.878, 2.855, 14.33], [7.46, 4.969, 13.014], [1.777, 5.408, 15.188], [4.995, 2.6, 19.224], [5.479, 5.018, 14.54], [6.511, 7.778, 16.338], [9.456, 2.051, 14.927], [8.244, 10.098, 14.814], [1.536, 7.492, 19.133], [4.205, 1.136, 12.788], [0.18, 0.094, 14.118]]}, "structure_after_r2SCAN": {"cell_angstrom": [10.5, 10.5, 31.0], "elements": "O O Si O Si Si Si O O O O Si O O O O O O O Si O Si O Si O Si Si O O Si O Si O O O O O Si O O Si O Si Si O O Si O O O O Si Si O O O Si O Si O O O O O O O O Si O Si Si O O O O O Hf O O Hf Hf Hf O O Hf O O O O O Hf O O Hf Hf Hf Hf O O O O O Hf O Hf O O O Hf O O O O O O O Hf Hf Hf Hf Hf O Hf Hf O O O O O O Hf O O Hf O O O Hf O O Hf O O O O U O O O La La U U La O O O O U O La O O O O O O O O O", "tags": "10101110010010010110101010010010010000111011101000000100111001110110001011212111111121122221121212111121122121122222111111212111111121111221111111111111111111111111111111", "positions_angstrom": [[3.838, 1.349, 10.244], [4.858, 1.587, 7.904], [4.906, 6.737, 9.768], [4.294, 5.002, 6.982], [9.303, 0.564, 14.024], [4.899, 1.693, 11.436], [2.014, 4.142, 14.051], [9.667, 4.363, 6.386], [8.791, 8.791, 8.53], [10.249, 3.418, 10.49], [9.619, 6.216, 8.05], [8.195, 3.984, 7.007], [4.141, 5.732, 10.805], [8.882, 0.385, 5.435], [7.023, 5.058, 6.651], [7.699, 3.415, 11.27], [2.601, 3.229, 6.17], [2.314, 8.17, 13.955], [6.361, 1.089, 11.12], [2.325, 1.642, 6.271], [1.191, 7.489, 16.696], [7.65, 1.052, 6.281], [7.318, 9.334, 11.895], [9.894, 7.629, 8.786], [2.385, -0.05, 15.616], [5.708, 5.776, 7.239], [1.197, 8.036, 6.51], [0.838, 5.702, 11.204], [0.794, 8.129, 8.108], [0.125, 5.529, 6.956], [6.485, 7.004, 13.024], [8.999, 10.402, 8.535], [2.305, 1.253, 7.874], [3.25, 4.792, 13.141], [0.942, 1.291, 5.528], [7.701, 0.554, 7.833], [5.988, 5.991, 8.826], [3.509, 1.893, 8.781], [2.066, 10.0, 11.692], [5.859, 7.768, 10.517], [3.694, 4.393, 11.605], [0.524, 9.231, 5.658], [6.13, 8.24, 12.029], [3.809, 9.911, 16.205], [0.707, 3.922, 13.052], [8.339, 3.732, 8.604], [0.876, 4.099, 11.428], [3.242, 3.494, 8.79], [4.696, 9.592, 7.347], [5.389, 7.23, 6.577], [7.774, 2.646, 6.228], [4.857, 0.524, 6.646], [4.173, 8.086, 7.254], [8.76, 5.547, 10.717], [3.883, 7.493, 8.748], [3.593, 0.827, 5.662], [8.713, 3.958, 10.179], [2.302, 2.679, 14.677], [9.936, 6.496, 11.395], [1.544, 5.079, 7.616], [6.196, 0.616, 5.747], [8.68, 0.927, 12.586], [4.929, 3.339, 11.611], [10.061, 7.733, 10.392], [0.556, 6.672, 5.889], [8.796, 0.348, 10.099], [2.368, 3.617, 11.083], [10.387, 0.167, 6.015], [2.803, 8.039, 6.394], [2.924, 4.26, 7.385], [7.777, 0.32, 11.382], [10.269, 0.291, 7.625], [5.19, 2.475, 22.376], [8.699, 0.699, 22.768], [6.262, 4.205, 23.749], [0.553, 3.197, 16.946], [1.987, 5.952, 24.726], [5.201, 5.95, 22.36], [4.886, 6.341, 18.493], [1.873, 6.088, 20.86], [4.443, 4.377, 18.937], [3.764, 8.064, 18.944], [2.44, 9.744, 18.615], [8.652, 7.762, 22.744], [9.672, 0.703, 24.504], [7.545, 2.053, 21.001], [3.34, 0.947, 21.002], [6.26, 0.705, 23.756], [8.458, 2.453, 24.851], [3.317, 7.703, 24.688], [7.15, 5.958, 23.131], [7.212, 4.815, 16.637], [3.477, 7.447, 20.881], [1.987, 9.449, 24.73], [4.233, 7.772, 22.834], [7.151, 2.454, 23.132], [1.991, 2.508, 20.96], [8.456, 5.947, 24.846], [7.726, 6.002, 21.155], [0.829, 4.23, 20.661], [9.524, 6.718, 12.927], [0.384, 0.503, 17.367], [9.674, 4.203, 24.491], [4.505, 0.595, 17.043], [7.16, 2.558, 19.055], [3.313, 0.701, 24.677], [0.236, 2.445, 23.788], [8.579, 0.945, 18.807], [7.151, 9.455, 23.134], [8.738, 4.123, 22.625], [2.632, 5.932, 22.794], [8.456, 9.449, 24.857], [0.235, 5.951, 23.79], [0.234, 9.449, 23.799], [6.26, 7.705, 23.758], [0.947, 4.198, 25.564], [4.293, 4.224, 22.883], [4.245, 0.621, 22.854], [10.584, 2.067, 18.545], [9.35, 4.762, 20.686], [3.856, 0.714, 19.037], [4.945, 9.575, 19.314], [9.672, 7.703, 24.5], [8.776, 7.718, 20.622], [3.315, 4.205, 24.676], [7.368, 7.911, 18.928], [2.846, 9.442, 22.935], [10.437, 6.534, 21.163], [6.871, 2.009, 17.052], [2.175, 2.167, 18.964], [0.631, 8.91, 18.211], [5.254, 9.456, 22.274], [0.947, 0.703, 25.573], [8.957, 0.456, 20.755], [4.527, 3.8, 16.94], [9.447, 8.696, 17.053], [0.215, 1.531, 20.614], [1.986, 2.45, 24.724], [0.946, 7.698, 25.571], [9.107, 3.456, 19.132], [0.955, 1.477, 15.598], [10.016, 9.228, 19.895], [3.411, 4.296, 20.734], [2.693, 2.601, 22.854], [4.65, 8.653, 12.559], [7.244, 6.299, 17.859], [9.794, 5.811, 16.148], [6.514, 4.491, 19.145], [3.889, 8.401, 16.829], [4.62, 7.134, 14.704], [7.54, 9.867, 16.942], [2.994, 9.912, 13.237], [5.846, 3.198, 15.677], [10.343, 8.088, 14.799], [2.404, 5.0, 18.146], [4.611, 9.648, 14.804], [7.706, 9.426, 21.133], [9.184, 6.114, 18.992], [0.832, 5.466, 17.142], [7.047, 2.766, 14.341], [7.541, 4.864, 12.99], [1.827, 5.236, 15.221], [5.108, 2.38, 19.231], [5.58, 4.854, 14.544], [6.68, 7.526, 16.347], [9.605, 1.862, 14.948], [8.461, 9.9, 14.785], [1.613, 7.277, 19.163], [4.249, 1.087, 12.784], [0.375, -0.028, 14.051]]}, "run_times": ["melt and quench of 2 cells with the learned potential PET-MAD, 64 runs (170 atoms): 2,102 to 7,234 s each on 4 vCPUs (AMD EPYC, Intel Xeon).", "r²SCAN relaxation, 128 runs (170 atoms): 391 to 4,549 s each on 16 vCPUs (AMD EPYC, Intel Xeon).", "HSE06 single point, 4 runs (170 atoms): 601 to 2,364 s each on 16 vCPUs (AMD EPYC, Intel Xeon)."]}